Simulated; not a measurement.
{"formula": "Y3Ir2PdIn2Sn", "space_group": "Amm2", "property": "electric field gradients and quadrupole couplings", "method": {"name": "r²SCAN", "program": "our DFT code", "known_error": "These runs use's own PAW data, which differ from the ground state's."}, "notes": ["The gradients are for atoms at rest. Vzz is the tensor's principal value of largest size. A coupling is the size of eQVzz/h, for the isotope's tabulated quadrupole moment Q (Stone, IAEA, INDC(NDS)-0833, 2021). A site's number counts its element's sites in the structure's order.", "Spin–orbit coupling is left out, which can move the gradients at and beside Ir, In and Sn. In our tests it moved some heavy elements' by next to nothing, and Bi's in Bi₂Se₃ by over half.", "At Y1, Y2, Pd, In and Sn, a coarser mesh of k-points may change the gradient by up to a quarter, or by 0.04 × 10²¹ V/m² where it is small."], "caution": "Some of these results are doubtful; see the notes after them.", "structure": {"cell": {"a": 3.872, "b": 13.085, "c": 7.558}, "sites": [["Y", "2a", 0, 0, 0], ["Y", "4d", 0, 0.206, 0.3831], ["Ir", "4e", 0.5, 0.1646, 0.0916], ["Pd", "2a", 0, 0, 0.585], ["In", "4e", 0.5, 0.1303, 0.719], ["Sn", "2b", 0.5, 0, 0.3298]], "relaxed_in": "r²SCAN", "starting_structure": "a calculated one from the Open Quantum Materials Database"}, "values": {"sites": {"Y1": {"Vzz_1e21_V_per_m2": 5.05, "asymmetry": 0.69}, "Y2": {"Vzz_1e21_V_per_m2": 4.97, "asymmetry": 0.67}, "Ir": {"Vzz_1e21_V_per_m2": 36.3, "asymmetry": 0.22, "Vzz_axis": "along a", "isotope": "191Ir", "quadrupole_coupling_size_MHz": 715, "highest_NQR_line_MHz": 361}, "Pd": {"Vzz_1e21_V_per_m2": 4.66, "asymmetry": 0.23, "isotope": "105Pd", "quadrupole_coupling_size_MHz": 74.4, "highest_NQR_line_MHz": 22.1}, "In": {"Vzz_1e21_V_per_m2": -3.59, "asymmetry": 0.97, "isotope": "115In", "quadrupole_coupling_size_MHz": 67.0, "highest_NQR_line_MHz": 10.3}, "Sn": {"Vzz_1e21_V_per_m2": -7.65, "asymmetry": 0.54}}}, "ground_state": {"method": "r²SCAN", "program": "our DFT code", "energy_above_hull_meV_per_atom": 8, "magnetic_order": "none"}, "notes_on_the_results": {"notes": ["By Löwdin's projections in our DFT code, Ir's d orbitals hold 8.22 electrons, and dxy + dx²−y² − (dxz + dyz)/2 − dz² is −0.03, with z along the axis of Vzz. These counts move charge from anions to cations, so they compare only between sites with like neighbours, and to about 0.03 electron. A positive imbalance makes Vzz more positive, but uneven p orbitals, which aren't counted, often outweigh it.", "The gradient at Pd is what is left of large parts that cancel. In our repeats of gradients over 0.3 × 10²¹ V/m² that passed our other checks, our DFT code's and VASP's sizes differed by over a quarter at 3 of 36 sites of Pd.", "The gradient at Ir is less sure than the known error says.", "Where the asymmetry is near 1, Vzz's sign and axis say little."]}, "run_times": {"this_property": ["Our DFT code, r²SCAN single point with electric field gradients (9 atoms, 2,112 k-points): 5.1 min on 4 vCPUs (Intel Xeon).", "Our DFT code, r²SCAN single point with electric field gradients on a coarser k-mesh as a check (9 atoms, 1,056 k-points): 1.7 min on 4 vCPUs (Intel Xeon).", "Our DFT code, r²SCAN single point (9 atoms, 480 k-points): 46 s on 4 vCPUs (AMD EPYC).", "Together these used 30 vCPU-minutes."]}}